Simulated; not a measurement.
{"formula": "Pd8InP2", "space_group": "C2/m", "property": "optical response and colour of a metal", "method": {"name": "r²SCAN", "program": "dft", "known_error": "In our tests on 21 metals, its reflectance near 633 nm missed the measured one by 4 percentage points in the median, but by 19 to 28 in copper, TiN and AuAl₂, and in an earlier test by 38 in VN."}, "notes": ["The spectrum is that of independent particles, without local fields or spin–orbit coupling. The free electrons' damping isn't calculated, but taken as 0.1 eV. The transitions between bands are smeared by 0.1 eV, and their lifetimes, which would smooth peaks and dips, are left out.", "A reflectance is a flat surface's at normal incidence, and the colour is that of its mirror reflection in daylight. They and ε are means over polarisations. The film is free-standing and has that mean ε, and the sunlight is AM1.5G. The sphere is far smaller than the wavelength, and a value for a range is a mean over photon energy.", "The lowest plasmon is taken as the first energy at which ε₁ rises through zero with an ε₂ under 2, or under 5 if that zero is sharp. The strongest peak of energy loss can lie far higher. Over 8 eV ε₁ often grazes zero, so the plasmon can be many eV wide, and another zero could have counted. Its energy hasn't been tested against measurement."], "values": {"unscreened_plasma_energy_of_free_electrons_eV": 3.92, "least_unscreened_plasma_energy_over_polarisations_eV": 3.55, "polarisation_of_plasmon_and_onset": "in the direction in which the crystal conducts best", "lowest_plasmon_eV": 16.11, "interband_onset_eV": null, "reflectance_percent": {"450 nm": 50, "550 nm": 54, "633 nm": 56, "650 nm": 57}, "permittivity_at_633_nm": {"ε1": -4.1, "ε2": 17}, "interband_ε2": {"0.5 eV": 91, "0.75 eV": 49, "1 eV": 33, "1.25 eV": 27, "1.5 eV": 22, "2 eV": 16, "3 eV": 9.5, "5 eV": 6.4}, "plasmonic_quality_−ε1/ε2_at_633_nm": 0.24, "colour_CIELAB": {"L*": 79, "a*": 0, "b*": 4, "C*": 4}, "sunlight_absorbed_by_an_opaque_piece_percent": 39, "daylight_through_a_10_nm_film_percent": 28, "width_of_hyperbolic_range_eV": 0.0, "absorption_of_a_small_sphere_in_water_um2_per_um3": {"400 to 700 nm": 21, "700 to 1350 nm": 5.3}, "mean_interband_ε2_from_800_to_2500_nm": 39}, "structure": {"cell": {"a": 7.373, "b": 10.762, "c": 4.384, "beta": 104.31}, "sites": [["Pd", "4g", 0, 0.2509, 0], ["Pd", "4i", 0.3836, 0, 0.1926], ["Pd", "8j", 0.1945, 0.1314, 0.5888], ["In", "2a", 0, 0, 0], ["P", "4h", 0, 0.3228, 0.5]], "relaxed_in": "r²SCAN", "starting_structure": "a calculated one from the Alexandria database"}, "ground_state": {"method": "r²SCAN", "program": "dft", "energy_above_hull_meV_per_atom": 42, "magnetic_order": "none"}, "notes_on_the_results": {"notes": ["The free electrons' plasma energy is 3.92 eV (4.2 at 37° from a, 4.0 along b and 3.6 at 51° from c). The plasmon is given for light polarised in the direction in which the crystal conducts best. That polarisation's ε₁ first rises through zero at 4.19 eV, but with an ε₂ of 6.9 that is too damped to count as a plasmon. The lowest zero that is sharp, or has little loss, is the plasmon at 16.11 eV.", "For light polarised in the direction in which the crystal conducts best, the ε₂ of the transitions between bands is already over 1 at 0.3 eV, the lowest energy that is looked at, so no onset is given. A clear window, in which it stays under 1 just above the plasmon, is looked for only where the plasmon lies under 5 eV.", "At 633 nm, depending on the polarisation, the reflectance runs from 55 to 58%, a contrast of 3 points.", "The absorption of a small sphere of it in water has no strong, clear peak between 0.5 and 5 eV, but rises to 65 μm² per μm³ by 5 eV. The sphere's plasmon needs ε₁ near −3.5 and a small ε₂.", "From 4.43 eV to 5.98 eV, ε₁ is negative for one polarisation and positive for another, and that is the widest of several such stretches. But to count as hyperbolic it has to be larger in size than ε₂ in both, and no such range is 0.05 eV wide. Within that stretch it comes nearest at 5.00 eV, where ε is −0.92 + 6.8i along b and 0.60 + 6.4i at 26° from c."]}, "run_times": {"this_property": ["r²SCAN single point with independent-particle optics (11 atoms, 360 k-points, 180-point k-mesh for the optics, 177 bands, k·p interpolation between the k-points): 96 s on 16 vCPUs (AMD EPYC)."]}}